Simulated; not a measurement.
{"formula": "TiW2Mn", "space_group": "F-43m", "property": "relaxed structure and formation energy", "method": {"name": "r²SCAN", "program": "our DFT code", "known_error": "On magnetic metals in our tests, it missed measured formation enthalpies by 0.08 eV per atom and volumes by 2% on average. Its competing phases and elements may have used any of our builds. Put on one zero, their energies agreed within 0.13 meV per atom in nine of ten, but about one magnetic run in fifty ended in another state."}, "notes": ["A learned potential took the relaxation's first steps, and DFT finished it. No distortion of lower symmetry was looked for, except any that an order of spins or orbitals brings, so the crystal may be unstable against one.", "The values with spin–orbit coupling rest on a further run, with no atom moved and the spins started along c. All the others leave it out. In our tests on six compounds, our DFT code and VASP differed by 0.01 eV per atom on average in the coupling's effect on the formation energy.", "The hull is built from a list of measured and predicted phases of these elements, in the same method. Most of those were relaxed by a learned potential and then loosely by DFT, which in a few left the potential's cell as it was.", "In our tests the cohesive energies of 22 transition metals missed by 0.4 eV per atom on average, and a compound carries its elements' errors in proportion.", "The states at the Fermi level are averaged over about 0.1 eV.", "A label such as W1 counts that element's sites, in the structure's order.", "The formation energy is relative to ω-Ti (lower in r²SCAN than its usual form), bcc W and antiferromagnetic δ-Mn (lower in r²SCAN than its usual form).", "Our list of phases has no other structure of this formula, so none was compared.", "r²SCAN can give a metal moments that are too large, or that the real one lacks, and can choose the wrong order."], "values": {"formation_energy_eV_per_atom": 0.007, "energy_above_hull_meV_per_atom": 101, "cohesive_energy_eV_per_atom": 5.96, "band_gap_eV": 0.0, "states_at_fermi_level_per_eV_per_atom": 0.55, "unenhanced_sommerfeld_coefficient_mJ_per_K2_per_mol_of_atoms": 1.29, "density_g_per_cm3": 13.06, "volume_Å3_per_atom": 14.95, "magnetic_order": "antiferromagnetic", "kind_of_order_is_decided_in_this_method": true, "net_moment_μB_per_formula_unit": 0.0, "formation_energy_with_spin_orbit_eV_per_atom": 0.022, "band_gap_with_spin_orbit_eV": 0.0, "states_at_fermi_level_with_spin_orbit_per_eV_per_atom": 0.53, "dimensions_of_bonding": 3, "is_polar": false, "nearest_neighbours_Å": {"Ti–Mn": 2.69, "Ti–W": 2.69, "W–W": 2.69}, "neighbours": {"Ti": "10 W (4 at 2.69 and 6 at 3.10 Å) and 4 Mn at 2.69 Å", "W1": "4 W at 2.69 Å, 4 Mn at 2.69 Å and 6 Ti at 3.10 Å", "W2": "4 W at 2.69 Å, 4 Ti at 2.69 Å and 6 Mn at 3.10 Å", "Mn": "4 Ti at 2.69 Å and 10 W (4 at 2.69 and 6 at 3.10 Å)"}, "lowest_mixture_of_other_formulas": [{"formula": "TiW4", "space_group": "R-3m", "share_of_atoms": 0.625, "formation_energy_eV_per_atom": -0.085, "structure_is_from": "our own calculations"}, {"formula": "TiMn2", "space_group": "Cmcm", "share_of_atoms": 0.375, "formation_energy_eV_per_atom": -0.107, "structure_is_from": "the Materials Project"}], "energy_above_that_mixture_meV_per_atom": 101}, "structure": {"cell": {"a": 6.208}, "sites": [["Ti", "4a", 0, 0, 0], ["W", "4b", 0.5, 0.5, 0.5], ["W", "4c", 0.25, 0.25, 0.25], ["Mn", "4d", 0.75, 0.75, 0.75]], "relaxed_in": "r²SCAN", "before_relaxation": {"source": "a calculated one from the Open Quantum Materials Database", "space_group": "F-43m", "cell": {"a": 6.173}, "sites": [["Ti", "4a", 0, 0, 0], ["W", "4b", 0.5, 0.5, 0.5], ["W", "4c", 0.25, 0.25, 0.25], ["Mn", "4d", 0.75, 0.75, 0.75]]}}, "run_times": {"relaxation_and_ground_state": ["The learned potential PET-OMat, first guess at the structure, which DFT may not use (4 atoms): 10 s on 4 vCPUs (AMD EPYC).", "Our DFT code, r²SCAN single point, 3 runs (4 atoms, spin-polarised): from 14 s to 15 s (both of those: 8×8×8 k-mesh, light settings) on 4 vCPUs (Intel Xeon), summing to 44 s.", "Our DFT code, r²SCAN relaxation, 3 runs (4 atoms, spin-polarised): from 7 s to 13 s (both of those: 9×9×9 k-mesh, 5 steps) on 4 vCPUs, summing to 29 s.", "Our DFT code, r²SCAN relaxation, 4 runs (spin-polarised): from 6 s (4 atoms, 15×15×15 k-mesh, 4 steps) to 21 s (4 atoms, 15×15×15 k-mesh, 5 steps) on 16 vCPUs, summing to 55 s.", "Our DFT code, r²SCAN single point, 10 runs: from 3 s (4 atoms, 8×8×8 k-mesh, light settings) to 60 s (8 atoms, 720 k-points, spin-polarised) on 4 vCPUs, summing to 3.8 min.", "Our DFT code, r²SCAN single point with band energies (8 atoms, 720 k-points, bands at 186 k-points, spin-polarised): 29 s on 16 vCPUs (Intel Xeon).", "Our DFT code, r²SCAN single point with density of states (8 atoms, 245 k-points, 1,960-point k-mesh for the density of states, spin-polarised): 15 s on 16 vCPUs (Intel Xeon).", "Our DFT code, r²SCAN+SOC single point with density of states (8 atoms, 245 k-points, 1,960-point k-mesh for the density of states): 15 s on 16 vCPUs (AMD EPYC).", "Together these used 51 vCPU-minutes."]}}